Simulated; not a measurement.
{"formula": "Tl2OsO2F4", "space_group": "C2/m", "property": "effective masses", "method": {"name": "r²SCAN without spin–orbit coupling or phonons, as the bare bands' conductivity masses, averaged over each edge's carriers at 300 K", "program": "The DFT code and BoltzTraP2 26.3.1"}, "notes": ["A carrier's mass is the harmonic mean over directions.", "The distance to the next band is the least at one k-point, among the states within 0.1 eV of the edge.", "Coordinates of k are in the reciprocal axes of the conventional cell.", "The remaining notes are on the crystal's structure and ground state.", "The gap in r²SCAN is typically 20 to 30% too narrow, by our tests."], "caution": "Some of these results are doubtful; see the notes after them.", "values": {"electron_mass_mₑ": 1.8, "electron_masses_by_direction_mₑ": {"along b": 1.0, "along [101]": 1.6, "at 25° from c": 17}, "electron_density_of_states_mass_mₑ": 2.7, "effective_density_of_conduction_states_at_300_K_per_cm3": 1.1e+20, "conduction_bottom_at": "Γ", "distance_to_the_next_conduction_band_eV": 0.24, "hole_mass_mₑ": 12, "hole_masses_by_direction_mₑ": {"at 11° from a": 8.7, "along b": 9.9, "at 11° from the normal to the ab plane": 31}, "hole_density_of_states_mass_mₑ": 17, "effective_density_of_valence_states_at_300_K_per_cm3": 1.8e+21, "valence_top_at": "near k = (1, 0.27, −0.5)", "distance_to_the_next_valence_band_eV": 1.27}, "structure": {"cell": {"a": 10.118, "b": 6.089, "c": 4.769, "beta": 91.31}, "sites": [["Tl", "4i", 0.3358, 0, 0.6959], ["Os", "2a", 0, 0, 0], ["O", "4i", 0.1348, 0, 0.2327], ["F", "8j", 0.0841, 0.2411, 0.789]], "relaxed_in": "r²SCAN", "starting_structure": "a calculated one from the Alexandria database"}, "ground_state": {"method": "r²SCAN", "program": "dft", "energy_above_hull_meV_per_atom": 18, "magnetic_order": "none"}, "notes_on_the_results": {"notes": ["HSE06 puts the valence top near k = (1, 0.14, −0.4), so the holes' masses may differ from these.", "The gap of these bands, 1.33 eV, is well under HSE06's with spin–orbit coupling, 2.71, but HSE06 can overstate the gaps of such compounds, so either may be the nearer."], "on_the_method": {"known_error": "We have no test on bands as narrow as its holes', whose masses depend strongly on the functional, and whose real carriers often hop as small polarons."}}, "run_times": {"this_property": ["r²SCAN single point with band energies, 2 runs (9 atoms, 72 k-points): 10 s (bands at 1 k-point) and 19 s (bands at 105 k-points) on 4 vCPUs (Intel Xeon).", "r²SCAN single point with band energies, 4 runs (9 atoms, 72 k-points): from 5 s (bands at 255 k-points) to 16 s (bands at 320 k-points) on 16 vCPUs (Intel Xeon), summing to 42 s.", "BoltzTraP2, band interpolation and Boltzmann transport (9 atoms, 3 bands, 615 irreducible k-points): 8 s on 4 vCPUs (AMD EPYC).", "Together these used 14 vCPU-minutes."]}}